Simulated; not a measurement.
{"material": "amorphous Sn₆₃Ga₂₂Zn₁₅ oxide", "family": "amorphous oxide semiconductors", "design": {"base": "Sn", "second": "Ga", "second_percent": 22, "third": "Zn", "third_percent": 15, "fourth": null, "fourth_percent": 0}, "nominal_atomic_percent": {"Ga": 8.03, "O": 63.5, "Sn": 22.99, "Zn": 5.47}, "method": "The learned potential PET-MAD-S 1.6 cooled 6 melts of about 100 atoms (starting temperature 3100 to 3500 K) at 68 to 77 K/ps, with its pressure corrected to DFT's, to 45% of their starting temperature, and then to 300 K in a few ps. r²SCAN+rVV10 then relaxed each glass's atoms and volume at 0 K. Springs kept the hot anions from pairing. So fast a quench leaves more disorder than a real glass has, and the composition may really crystallise or unmix. VASP then calculated the cells in r²SCAN+rVV10 at one k-point, without spin. A cell counts as relaxed if no force is over 0.15 eV/Å. A learned potential proposes how the ions follow a strain or a field, and directions in which it slides are pinned. That can leave one cell's modulus a fifth too high. The moduli are Voigt's averages, an upper bound. Neighbours are counted within 1.32 times the cation's usual distance to its three nearest anions, and their means are over the cations. The mean bond length averages each kind of bond's median. The formation energy is from the elements' crystals and molecules, whose runs had their own cutoff and k-meshes, with no correction. The electrons' responses are plain r²SCAN's. ε∞ is from our DFT code, by perturbation theory on a 3×3×3 mesh, with the cells as VASP had relaxed them. The ions' part of κ is VASP's, with Born charges from a finite field at one k-point. The spectrum is VASP's, of independent electrons on a 3×3×3 mesh, with the empty bands raised by HSE06's shift. Tauc's line is fitted where α is 30,000 to 200,000 per cm, and no gap is given where it ends well below the cells' lowest transitions. The index is at 633 nm, from our DFT code's ε∞, with that spectrum's dispersion.", "check_against_measurements": {"summary": "Against measurements on dense films and bulk glasses of oxides and oxynitrides, this method's mean error, and its root-mean-square error in a change, were: density 1% low and 5% (45 cases); Young's modulus 18% low and 21% (29 cases); index 1% high and 3% (34 cases); dielectric constant κ 3% low and 37% (76 cases); Tauc gap 13% low and 23% (31 cases, and 1 with no value). Over amorphous materials of all sorts, they were 1% high and 2% for 50 bond lengths, and 1% high and 13% for 53 coordination numbers. No formation energy or thermal conductivity was compared. Those cases had ε∞ from VASP's finite field at one k-point, so the index and κ with our DFT code's ε∞ haven't been compared with measurements.", "properties": {"density": {"bar": "met", "least_change_taken_as_resolved": "12%"}, "Young's modulus": {"bar": "missed, with an error in a change of 21% (23% among films), against a bar of 11% and 64% for predicting no change", "least_change_taken_as_resolved": "26%"}, "refractive index": {"bar": "missed, with an error in a change of 4.1% among films, against a bar of 3.5% and 19% for predicting no change", "least_change_taken_as_resolved": "7%"}, "dielectric constant κ": {"bar": "missed, with an error in a change of 37% (45% among films), against a bar of 15% and 90% for predicting no change", "least_change_taken_as_resolved": "57%"}, "mean bond length": {"bar": "missed, with an error in a change of 2.7% among films, against a bar of 2% and 22% for predicting no change", "least_change_taken_as_resolved": "4%"}, "mean coordination number": {"bar": "missed, with an error in a change of 13% (15% among films), against a bar of 10% and 69% for predicting no change", "least_change_taken_as_resolved": "17%"}}}, "density_g_per_cm3": {"mean": 6.264, "standard_error": 0.05, "cells": 6}, "youngs_modulus_gpa": {"mean": 121.824, "standard_error": 4.297, "cells": 6}, "refractive_index": {"mean": 2.107, "standard_error": 0.013, "cells": 4}, "static_dielectric_constant": {"mean": 15.273, "standard_error": 0.817, "cells": 4}, "tauc_gap_ev": {"mean": 2.337, "standard_error": 0.04, "cells": 4}, "mean_coordination": {"mean": 5.47, "standard_error": 0.028, "cells": 6}, "mean_bond_length_angstrom": {"mean": 2.03, "standard_error": 0.001, "cells": 6}, "formation_energy_ev_per_atom": {"mean": -1.777, "standard_error": 0.005, "cells": 6}, "reuss_lower_bound_on_youngs_modulus_gpa": 109.869, "neighbours": {"Ga": {"O": {"number": 4.729, "median_distance_angstrom": 1.906}}, "O": {"Ga": {"number": 0.596, "median_distance_angstrom": 1.906}, "Sn": {"number": 2.121, "median_distance_angstrom": 2.064}, "Zn": {"number": 0.428, "median_distance_angstrom": 2.034}}, "Sn": {"O": {"number": 5.855, "median_distance_angstrom": 2.064}}, "Zn": {"O": {"number": 4.939, "median_distance_angstrom": 2.034}}}, "spectrum": {"note": "Near and below the gap it includes the defect states that so fast a quench leaves.", "photon_energy_ev": [1.3, 1.8, 2.3, 2.8, 3.3, 3.8, 4.3, 4.8, 5.3], "epsilon_2": [0.0, 0.0, 0.044, 0.147, 0.414, 0.718, 0.949, 1.234, 1.453]}, "notes_on_the_results": {"remarks": ["HSE06's highest filled and lowest empty levels at Γ, which may be a defect's, lie 2.11, 2.34, 2.24, 2.25 eV apart in the cells. It puts the six levels on each side of the gap 1.16 eV further apart, on average, than r²SCAN does.", "Tauc's line is fitted to the cells' mean r²SCAN spectrum of independent electrons, raised by that much, where α is 30,000 to 200,000 cm⁻¹. α first reaches 10,000 cm⁻¹ at 2.85 eV and 100,000 cm⁻¹ at 4.40 eV.", "The cells' own indices are 2.114, 2.079, 2.097, 2.138, and those cells' mean density is 6.297 g/cm³."]}, "run_times": ["r²SCAN response to a field in our DFT code, 4 runs (99 to 101 atoms): 29 to 35 s each on one H100."]}